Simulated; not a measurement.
{"formula": "Pb3Ga3Ge2SbO14", "space_group": "P321", "property": "barrier to an ion's migration", "of": {"ion": "Pb", "charge": 2, "mechanism": "vacancy", "path": "the easiest"}, "method": {"name": "r²SCAN in a supercell, on paths from nudged elastic bands in the learned potential PET-MAD", "program": "The DFT code, with UPET 0.3.1 and ASE 3.30 for the paths", "known_error": "For doubly charged ions in crystals without moments we have compared only four barriers with measurements, which plain r²SCAN missed by 0.1 to 0.3 eV, three of them too low."}, "notes": ["The barrier is the least energy, above the lowest form of one isolated vacancy, at which the hops that were found join into an endless path. The energy to make the vacancy, its binding to other defects, and zero-point motion are left out.", "The supercell has 69 atoms and repeats every 9.9 Å, with the crystal's lattice held. The vacancy is made by removing Pb²⁺, against a uniform background charge, so no polaron goes with it.", "The potential's own figures and the size corrections come from structures that the learned potential PET-MAD relaxed and DFT didn't. The potential was trained on r²SCAN, and has no notion of charge.", "Each energy has its own size correction, for the strain between the defect and its periodic copies, which the potential finds in a cell of 276 atoms. By a sum over point charges, the charge's interaction with its copies makes the barrier too high by about 1.1 eV divided by the static permittivity, which wasn't calculated.", "The search follows a limited number of forms and hops, and can miss a lower path.", "Fixed settings of the search for hops, unless a run says otherwise: BFGS relaxes the defect's forms to 0.015 eV/Å or for 150 steps, whichever comes first. Each hop is first relaxed halfway along, in up to 5 of the roomiest ways past the atoms in between. Only hops that may bear on a barrier, and a few more, get a band, by one of those ways. Another way gets one only if its middle lies below that band's top, so a lower way can be missed. A band starts with 5 to 9 images between its ends, and has springs of 1 eV/Å² and the improved tangent. FIRE moves it to 0.3 eV/Å or for 25 steps, and then, with its top image climbing and looser limits for the others, to 0.04 eV/Å or for 80 steps. A band that passes a resting place is split there. A top image that hasn't settled is then moved on its own, by BFGS. A hop is given up if its ends relax to other places, if over 0.12 eV/Å is left on its top image, or if an atom jumps over 2.2 Å between images. In a larger cell BFGS relaxes each form and saddle to 0.01 eV/Å or for 110 steps, with a saddle kept from moving along its unstable mode, or along its band if none is found. It counts as lost there if its fastest atom's distance to one of its 4 nearest neighbours changes by over 0.3 Å. Any band still running 120 minutes into the search is stopped, and so is any relaxation at 180 minutes.", "Fixed settings of the denser bands in PET-MAD: up to 12 hops that still have no saddle, and may decide the easiest path or the barrier that was asked for, get such bands from two starts, and keep the lower. Those have 7 to 35 images between their ends, whatever number the run has set, and springs of 5 eV/Å². FIRE moves them whole for up to 250 steps, and only then do their top images climb, by BFGS. They are given up 220 minutes into the search, and in this potential the search's other two limits on time are 180 minutes longer than usual.", "Fixed settings of DFT's correction of a hop: it takes up to 10 quasi-Newton steps, which start from the potential's force constants and move no atom over 0.2 Å. They end once the next is predicted to change the energy by under 0.02 eV, or 0.06 after the last that is allowed, and that change is added. A saddle whose first forces reach 0.15 eV/Å (rms) is also tested by a step off it, if any step is left.", "The values leave out spin–orbit coupling.", "The remaining notes are on the crystal's structure and ground state.", "The gap in r²SCAN is typically 20 to 30% too narrow, by our tests.", "With spin–orbit coupling a gap in r²SCAN is usually too narrow, so it needn't be nearer the real one than the gap without."], "structure": {"cell": {"a": 8.465, "c": 5.126}, "sites": [["Pb", "3e", 0.4207, 0, 0], ["Ga", "3f", 0.7523, 0, 0.5], ["Ge", "2d", "1/3", "2/3", 0.4758], ["Sb", "1a", 0, 0, 0], ["O", "2d", "1/3", "2/3", 0.8114], ["O", "6g", 0.0903, 0.2164, 0.7692], ["O", "6g", 0.1655, 0.7041, 0.3308]], "relaxed_in": "r²SCAN", "starting_structure": "a calculated one from the Materials Cloud three-dimensional crystals database, as copied in the data set Massive Atomic Diversity"}, "values": {"barrier_eV": 1.78, "path_crosses_the_crystal": "in the ab plane", "hops_calculated_in_DFT": [{"between": "two Pb sites", "length_Å": 4.39, "direction": "in the ab plane", "saddle_above_the_lowest_form_eV": 1.78}], "neighbours_of_the_moving_ion": {"at_the_limiting_saddle": "3 O at 2.25 to 2.41 Å, 4 more O at 2.94 to 3.13 Å and 2 Ge at 3.13 to 3.31 Å", "nearest_other_atom_there": "Ga at 3.21 Å", "nearest_O_there_had_they_not_moved": "1.71 to 2.20 Å", "nearest_O_when_it_is_on_its_lattice_site": "8 at 2.51 to 2.90 Å"}, "size_correction_in_the_barrier_eV": -0.12, "by_the_learned_potential_alone": {"barrier_eV": 1.75, "energies_along_the_limiting_hop_without_size_correction_eV": [0.0, 0.22, 0.79, 1.32, 1.87, 1.45, 0.73, 0.19, 0.0], "limiting_hop_bows_by_Å": 0.5}}, "ground_state": {"method": "r²SCAN", "program": "dft", "energy_above_hull_meV_per_atom": 0, "magnetic_order": "none"}, "notes_on_the_results": {"notes": ["On the potential's vacancy and saddle, r²SCAN found forces of 0.18 eV/Å (rms). Relaxing them in r²SCAN moved atoms by up to 0.15 Å. That took 2 steps for the vacancy and 2 steps for the saddle.", "Of 5 candidate hops, the potential has a finished band for 3. The search dropped 1 of the 5 beforehand, for lying over about 5 eV halfway or for sliding to another resting place. With no correction for the cell's size, it has the limiting hop's top at 1.87 eV. The lowest hops that this calculation left to the potential are one of 5.13 Å along c, with its top at 2.63 eV; one of 6.17 Å along ⟨1 −1 0⟩, at 3.10 eV. Those with no finished band include one of 6.75 Å, whose roughly relaxed middle lies at 4.56 eV.", "Joining hops into one network in all three directions takes 2.56 eV, by a calculation that rests partly on structures which only the potential relaxed.", "In the supercell the potential has 1.87 eV for the saddle that limits its own easiest path, and on the same structures, with no atom moved, a second potential, PET-OMat, has 1.71 eV."]}, "run_times": {"this_property": ["The learned potential PET-MAD, relaxations and nudged elastic bands for a vacancy's hops, then single points of the smaller cell in PET-OMat (68 atoms, at least 3 paths, minima and saddles relaxed again with 275 atoms): 9.5 min on 16 vCPUs (AMD EPYC).", "The learned potential PET-MAD, finite-difference Hessian to precondition DFT's steps, 2 runs (68 atoms): 47 to 56 s each on 4 vCPUs (AMD EPYC).", "r²SCAN single point, 7 runs (68 atoms, 1 k-point, charged cell): 17 to 33 s each on 4 vCPUs, summing to 2.9 min.", "Together these used 2.8 vCPU-hours."]}}